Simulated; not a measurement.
{"formula": "Rh6Zn5As", "space_group": "Immm", "property": "electric field gradients and quadrupole couplings", "method": {"name": "r²SCAN", "program": "dft", "known_error": "In our tests on 74 crystals, 83 quadrupole couplings of various elements lay typically 10% from the measured ones, and within 25% four times in five, though small ones can be far off."}, "notes": ["The gradients are for atoms at rest. Vzz is the tensor's principal value of largest size. A coupling is the size of eQVzz/h, for the isotope's tabulated quadrupole moment Q (Stone, IAEA, INDC(NDS)-0833, 2021). A site's number counts its element's sites in the structure's order."], "caution": "Some of these results are doubtful; see the notes after them.", "values": {"sites": {"Rh1": {"Vzz_1e21_V_per_m2": -3.92, "asymmetry": 0.28}, "Rh2": {"Vzz_1e21_V_per_m2": 3.84, "asymmetry": 0.14}, "Zn1": {"Vzz_1e21_V_per_m2": 2.75, "asymmetry": 1.0, "isotope": "67Zn", "quadrupole_coupling_size_MHz": 8.11, "highest_NQR_line_MHz": 2.15}, "Zn2": {"Vzz_1e21_V_per_m2": 0.19, "asymmetry": 0.78, "isotope": "67Zn", "quadrupole_coupling_size_MHz": 0.549, "highest_NQR_line_MHz": 0.151}, "Zn3": {"Vzz_1e21_V_per_m2": 1.77, "asymmetry": 0.36, "isotope": "67Zn", "quadrupole_coupling_size_MHz": 5.22, "highest_NQR_line_MHz": 1.53}, "As": {"Vzz_1e21_V_per_m2": -2.64, "asymmetry": 0.51, "Vzz_axis": "along c", "isotope": "75As", "quadrupole_coupling_size_MHz": 19.9, "highest_NQR_line_MHz": 10.4}}}, "structure": {"cell": {"a": 4.223, "b": 6.005, "c": 12.654}, "sites": [["Rh", "4g", 0, 0.2628, 0], ["Rh", "8l", 0, 0.2422, 0.3392], ["Zn", "2b", 0, 0.5, 0.5], ["Zn", "4i", 0, 0, 0.1656], ["Zn", "4j", 0.5, 0, 0.3213], ["As", "2c", 0.5, 0.5, 0]], "relaxed_in": "r²SCAN", "starting_structure": "a calculated one from the Alexandria database"}, "ground_state": {"method": "r²SCAN", "program": "dft", "energy_above_hull_meV_per_atom": 0, "magnetic_order": "none"}, "notes_on_the_results": {"notes": ["By Löwdin's projections, As's p orbital along the axis of Vzz holds 1.20 electrons, and the two across it 1.17 each on average. These counts move charge from anions to cations, so they compare only between sites with like neighbours, and to about 0.03 electron. In our tests an imbalance of under 0.2 electron followed the gradient poorly.", "At Rh1, Rh2, Zn1, Zn2 and Zn3, a coarser mesh of k-points may change the gradient by up to a quarter, or by 0.04 × 10²¹ V/m² where it is small.", "Where the asymmetry is near 1, Vzz's sign and axis say little."]}, "run_times": {"this_property": ["r²SCAN single point with electric field gradients (12 atoms, 1,125 k-points): 22 s on 16 vCPUs (AMD EPYC).", "r²SCAN single point with electric field gradients (12 atoms, 540 k-points): 31 s on 4 vCPUs (AMD EPYC).", "r²SCAN single point (12 atoms, 540 k-points): 53 s on 4 vCPUs (AMD EPYC).", "Together these used 11 vCPU-minutes."]}}